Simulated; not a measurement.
{"formula": "MnTiS4", "space_group": "P2/m", "property": "magnetocrystalline anisotropy and orbital moments", "method": {"name": "r²SCAN with spin–orbit coupling, in the projected form, by second variation", "program": "dft", "known_error": "On insulators with first-row d³ or high-spin d⁵ ions in our tests, it missed the measured anisotropy by up to 0.35 meV per magnetic atom. On eight of those in the DFT code, second variation missed by up to 0.13 meV, which was half of that crystal's measured value, and gave the wrong sign for one with a tiny anisotropy. r²SCAN has no unique form for spins that can tilt. On 60 random magnets with small cells, in the DFT code but with older PAW data and coarser k-meshes, the spin–orbit part in its multicollinear form, which we trust less, differed from the projected form's by a median of 21%, and had the other sign for 6. In the projected form, second variation came within 10% of self-consistent runs for 56 of the 58 of those that had both."}, "notes": ["The anisotropy is for 0 K, and includes the dipolar energy. We haven't tested the orbital moments against measurements.", "An element's sites are numbered as they come in the structure.", "The remaining notes are on the crystal's structure and ground state.", "r²SCAN+rVV10 can choose the wrong magnetic order, or give one to a crystal that really has none."], "caution": "Some of these results are doubtful; see the notes after them.", "values": {"anisotropy_constant_MJ_per_m3": 0.031, "anisotropy_energy_meV_per_magnetic_atom": 0.022, "easy_axis": "b", "hard_axis": "[0.06 0 1]", "direction_is_clear_of_the_known_error": false, "orbital_moments_μB": {"spins along b": {"Mn": 0.004}, "spins along [1 0 0.24]": {"Mn": 0.003}}}, "structure": {"cell": {"a": 5.794, "b": 3.376, "c": 6.183, "beta": 107.85}, "sites": [["Mn", "1a", 0, 0, 0], ["Ti", "1e", 0.5, 0.5, 0], ["S", "2m", 0.2486, 0, 0.7627], ["S", "2n", 0.2314, 0.5, 0.2312]], "relaxed_in": "r²SCAN+rVV10", "starting_structure": "a calculated one from the Alexandria database"}, "ground_state": {"method": "r²SCAN+rVV10", "program": "dft", "energy_above_hull_meV_per_atom": 32, "magnetic_order": "antiferromagnetic"}, "notes_on_the_results": {"notes": ["In the calculated order, spins are parallel out to 3.38 Å, and opposed in all of the Mn–Mn pairs at 5.79 Å and in all at 6.18 Å. The real crystal's pattern can be another.", "Spin–orbit coupling is added to the collinear state by second variation. In r²SCAN the spin moments within atomic spheres are Mn ±2.92, S2 ±0.05 μB. Without spin–orbit coupling, and on a rough k-mesh, the gap is about 0.2 eV.", "The easiest direction comes out as b. Spins along [1 0 0.24] cost 0.0225 meV per magnetic atom more, and along [0.06 0 1], the hardest, 0.0734. The barrier between the first two is K = 0.0313 MJ/m³, to within about 0.0012 from the k-points and their smearing. K is less than semilocal functionals usually miss by in an insulator, so which direction is easier isn't settled.", "In meV per magnetic atom, the energy along [1 0 0.24] less that along b is made of −0.020 from spin–orbit coupling in second variation and +0.043 from the dipolar fields between the atoms (without a sample's shape). Half the change in each element's spin–orbit energy is Mn −0.020, Ti −0.001, S +0.000. That splits what two elements cause together equally between them, and would add up to the first part if second order were exact.", "Orbital moments are means over a site's atoms, projected on orthogonalised (Löwdin) atomic orbitals, in second variation, and positive where parallel to the atom's spin.", "The dipolar part is summed over the spin density of the run without spin–orbit coupling. It leaves out each atom's field on itself, taking an atom to be all the points that lie nearest to it. With touching spheres as the atoms, it would be +0.042 meV per magnetic atom, in place of +0.043.", "In its projected form, r²SCAN sees the spin density only along the direction that is being tested, so a tilt of the spins away from that direction has no exchange field.", "The finest k-mesh has 576 points, with a smearing of 0.05 eV. The directions are compared by their free energies at that smearing. The PAW data and the cutoff, of 528 eV, are the defaults of the DFT code.", "The remaining notes are on the crystal's structure and ground state.", "Calculated moments can open a gap as narrow as this crystal's in one that is really a metal, as r²SCAN's do in TaSe₂, though a real gap may also be wider."]}, "run_times": {"this_property": ["r²SCAN single point (12 atoms, 72 k-points, spin-polarised): 28 s on 4 vCPUs (Intel Xeon).", "NumPy and SciPy, dipolar sum over the spin density: 11 s on 4 vCPUs (Intel Xeon).", "r²SCAN single point with force-theorem magnetic anisotropy, continued from the converged state (12 atoms, 72 k-points, 576-point k-mesh for the non-self-consistent bands, spin-polarised): 5.2 min on 4 vCPUs (Intel Xeon).", "Together these used 24 vCPU-minutes."]}}